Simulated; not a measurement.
{"formula": "Sc8IrSn2", "space_group": "C2/m", "property": "Mössbauer parameters", "of": {"nucleus": "193Ir"}, "method": {"name": "r²SCAN", "program": "dft", "known_error": "These runs use the DFT code's usual PAW data, as the ground state did."}, "notes": ["The hyperfine field rests on the calculated magnetic order, leaves out its orbital and dipolar parts, which can be as large, and isn't given as a value. It has hardly been tested at this nucleus, and may be several times off.", "Spin–orbit coupling is left out, which can move the gradients at and beside Ir and Sn. In our tests it moved some heavy elements' by next to nothing, and Bi's in Bi₂Se₃ by over half.", "The gradients are those of the magnetic state, whose order, uneven filling of the orbitals or slight distortion can give a site a gradient or an asymmetry that the structure's symmetry forbids."], "caution": "The crystal's structure or ground state is in some doubt; see the notes after the results.", "structure": {"cell": {"a": 18.21, "b": 4.696, "c": 6.155, "beta": 107.09}, "sites": [["Sc", "4i", 0.0882, 0, 0.458], ["Sc", "4i", 0.1456, 0, 0.0098], ["Sc", "4i", 0.2771, 0, 0.6757], ["Sc", "4i", 0.479, 0, 0.209], ["Ir", "2a", 0, 0, 0], ["Sn", "4i", 0.3213, 0, 0.249]], "relaxed_in": "r²SCAN", "starting_structure": "a calculated one from the Alexandria database"}, "values": {"sites": {"Ir": {"isomer_shift_mm_per_s": 2.92, "quadrupole_splitting_mm_per_s": 1.8, "Vzz_1e21_V_per_m2": 11.7, "asymmetry": 0.06, "Vzz_axis": "at 17° to its shortest bond (to Sc)", "contact_hyperfine_field_T": null}}}, "ground_state": {"method": "r²SCAN", "program": "dft", "energy_above_hull_meV_per_atom": 96, "magnetic_order": "antiferromagnetic"}, "notes_on_the_results": {"notes": ["The parameters are for atoms at rest. Velocities are for the γ ray of 73 keV. The splitting has the sign of eQVzz, for the ground level's tabulated quadrupole moment Q of +751 mb (Stone, IAEA, INDC(NDS)-0833, 2021).", "At Ir the calculation gives a contact hyperfine field of zero.", "By Löwdin's projections in the DFT code, Ir's d orbitals hold 8.13 electrons, and dxy + dx²−y² − (dxz + dyz)/2 − dz² is +0.02, with z along the axis of Vzz. These counts move charge from anions to cations, so they compare only between sites with like neighbours, and to about 0.03 electron. A positive imbalance makes Vzz more positive, but uneven p orbitals, which aren't counted, often outweigh it.", "The isomer shift is against Ir metal, from the density at the nucleus by a straight line that is fitted to the measured shifts of 7 sites. So few sites make the known error itself unsure, and five of them are complex ions, which we calculated in salts of our own choice.", "The remaining notes are on the crystal's structure and ground state.", "DFT often gives a metal weak moments that the real one lacks, so this one's may not be real."]}, "run_times": {"this_property": ["r²SCAN single point with electric field gradients (22 atoms, 480 k-points, spin-polarised): 14 min on 16 vCPUs (Intel Xeon).", "r²SCAN single point with electric field gradients on a coarser k-mesh as a check (22 atoms, 225 k-points, spin-polarised): 4.4 min on 16 vCPUs (Intel Xeon).", "r²SCAN single point (22 atoms, 216 k-points, spin-polarised): 3.4 min on 16 vCPUs (AMD EPYC).", "Together these used 5.8 vCPU-hours."]}}